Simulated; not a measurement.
{"formula": "Y2FeAl3", "space_group": "P6_3/mmc", "property": "orbital make-up of the electronic states", "method": {"name": "r²SCAN, with Löwdin's projections of the states", "program": "our DFT code", "known_error": "In our tests on 61 crystals, our DFT code and VASP agreed within 0.05 eV on a centre and 1 point on a share nine times in ten, but another choice of orbitals often changes a share by 10 to 60% of itself, and typically moves a centre by 0.1 eV, or by 0.3 for an early metal's d and 0.7 for a metal's p."}, "notes": ["Our DFT code projects the states on free atoms' orbitals, made orthogonal by Löwdin's method, and our own script averages over energy, so counts and shares are approximate.", "A shell's centre is the mean energy of the middle 80% of its filled states, over all its element's atoms, and its marks are the means around their 10% and 90% points. Its count includes its share of the bonds, so a formally empty shell has one too.", "Energies are from the Fermi level, and states are counted down to −12 eV, or −17 for Y 4d and Al 3p. A shell may have gaps between its marks, so its centre is a mean and needn't be a level. Weight in a distant band can pull a mark far out, and the centre too.", "Densities of states are of both spins, and are converged to about 5%, except beside narrow peaks and in dips. Those at the Fermi level are averaged over about 0.1 eV, so beside a steep edge they take in its tail.", "The rest of the states lies in shells that aren't named, such as most elements' outer s, or in no orbital, as between the atoms. Most metals' empty p shells aren't projected on, so their neighbours' counts and shares take in part of that weight.", "The d shell of Y is wide enough to take in part of the neighbours' states, so its weight in the filled states and at the Fermi level can be too high.", "The remaining notes are on the crystal's structure and ground state.", "r²SCAN puts the magnetic metals Cr, Fe and Co too low in energy beside many of their compounds, so one that has been made can seem unstable, most of all where that element is among its competing phases.", "r²SCAN can give a metal moments that are too large, or that the real one lacks, and can choose the wrong order."], "caution": "The crystal's structure or ground state is in some doubt; see the notes after the results.", "structure": {"cell": {"a": 5.551, "c": 8.736}, "sites": [["Y", "4f", "1/3", "2/3", 0.0598], ["Fe", "2a", 0, 0, 0], ["Al", "6h", 0.8358, 0.6716, 0.25]], "relaxed_in": "r²SCAN", "starting_structure": "a calculated one from the Alexandria database"}, "values": {"filled_shells": {"Y 4d": {"electrons_per_atom": 2.2, "centre_eV": -1.98, "lower_mark_eV": -5.3, "upper_mark_eV": -0.3}, "Fe 3d": {"electrons_per_atom": 6.6, "centre_eV": -2.61, "lower_mark_eV": -3.9, "upper_mark_eV": -0.7}, "Al 3p": {"electrons_per_atom": 2.4, "centre_eV": -2.84, "lower_mark_eV": -6.4, "upper_mark_eV": -0.7}}, "states_at_the_fermi_level_per_eV_per_atom": 0.64, "mean_states_per_eV_per_atom_in_ranges_from_the_fermi_level": {"−1.5 to 0 eV": 0.7, "−0.3 to 0 eV": 0.52, "0 to 0.3 eV": 0.65, "0 to 1.5 eV": 0.76}, "shares_at_the_fermi_level_percent": {"Y 4d": 42, "Fe 3d": 28, "Al 3p": 18, "the rest": 12}, "states_at_the_fermi_level_per_eV_per_atom_of_its_element": {"Y 4d": 0.81, "Fe 3d": 1.07, "Al 3p": 0.23}}, "ground_state": {"method": "r²SCAN", "program": "our DFT code", "energy_above_hull_meV_per_atom": 12, "magnetic_order": "antiferromagnetic"}, "notes_on_the_results": {"notes": ["Within 1.5 eV of the Fermi level the density of states, per eV and atom and averaged over about 0.1 eV, is highest (1.11) at +1.10 eV. It stays above half of that from −0.08 to +1.38 eV. Within 1.5 eV of the Fermi level it is lowest (0.39) at the upper end of that range.", "The remaining notes are on the crystal's structure and ground state.", "A non-collinear magnetic order, of which none was calculated, is likely to be lower."]}, "run_times": {"this_property": ["Our DFT code, r²SCAN single point with density of states (24 atoms, 112 k-points, 672-point k-mesh for the density of states, spin-polarised): 2.8 min on 16 vCPUs (AMD EPYC)."]}}